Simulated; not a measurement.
{"material": "amorphous Sc₁O₁.₂₉N₀.₁₄ on 4H-SiC", "family": "amorphous insulators on GaN and silicon carbide", "design": {"channel": "4H-SiC", "host": "Sc", "guest": null, "share": 0.4, "nitrogen": 0.1}, "what": "one periodic stack of amorphous Sc₁O₁.₂₉N₀.₁₄ and 4H-SiC(0001), with two interfaces", "formula": "Sc41C120H24N7O63Si120", "method": "Quenched from the melt with the learned potential PET-MAD, and partly relaxed in r²SCAN with the channel's inner planes held. The barriers use this stack's line-up, HSE06 edges for the channel, and dielectric-dependent PBE0 edges for the vibrating glass. The channel is two mirrored halves, whose backs are capped with hydrogen and face each other across a gap.", "check_against_measurements": {"summary": "Barriers for holes were compared with 18 photoemission values from three groups, mostly of simple oxides on GaN. A change of insulator within one group's values was 0.63 eV off, against 1.03 eV for predicting no change, but among the metal oxides alone it was hardly better than predicting no change. Barriers for electrons failed the same check (1.6 eV off, no better than no change), and oxynitrides, the interface's own dipole and the other properties are unchecked.", "properties": {"barrier for holes": {"bar": "missed, with an error in a change of 0.63 eV, where 0.5 was allowed and predicting no change gives 1.03", "least_change_taken_as_resolved": "0.65 eV"}}, "failed": {"barrier for electrons": "an error in a change of 1.63 eV, against a bar of 0.50 and 1.60 for predicting no change"}}, "known_limit": "Against 12 measured cases on GaN and SiC, ten of this method's conduction edges were within about 0.8 eV, as often high as low. MgO's was about 3 eV too low, and that of an oxide of Al and Ti 1.5 eV too high. So a change in the barrier for electrons between insulators was no better than predicting none.", "caveats": ["By our own rule, a cell is partly crystallised if its cations' strongest Bragg peak is over half a perfect crystal's. Glassy ones have 0.15 to 0.4 of it, and some lie between.", "The hybrid's gaps of these glasses can miss those of real films by about 2 eV either way. Silica's is 9.9 eV against a measured 8.9 (Afanas'ev and Stesmans, 2000), and MgO's barriers on GaN are 2.3 eV for holes and 0.1 for electrons, against a measured 1.2 and 2.8 (Supardan and colleagues, 2019)."], "quench_ps": 13.8, "partly_crystallised": false, "strongest_bragg_peak_of_the_cations": 0.384, "barriers_ev": {"electrons": 0.392, "holes": 1.526}, "r2scan_gap_at_one_k_point_ev": 2.211, "largest_force_left_ev_angstrom": 0.084, "structure_from_learned_potential": {"lattice_angstrom": [[9.228, 5.328, 0.0], [-9.228, 5.328, 0.0], [0.0, 0.0, 43.771]], "sites_fractional": [["Si", 0.9976, 0.5, 0.6266], ["Si", 0.1624, 0.834, 0.626], ["Si", 0.998, 0.0006, 0.6259], ["Si", 0.1663, 0.3366, 0.6266], ["Si", 0.3336, 0.6694, 0.6274], ["Si", 0.3317, 0.1673, 0.624], ["Si", 0.4968, 0.5022, 0.6283], ["Si", 0.6641, 0.8343, 0.6272], ["Si", 0.498, 0.0031, 0.6271], ["Si", 0.6662, 0.3346, 0.6256], ["Si", 0.8304, 0.667, 0.6265], ["Si", 0.8315, 0.1674, 0.6269], ["C", 0.1654, 0.667, 0.6126], ["C", 0.3299, 0.9992, 0.6113], ["C", 0.1643, 0.169, 0.6117], ["C", 0.3323, 0.5022, 0.6126], ["C", 0.4985, 0.8349, 0.6124], ["C", 0.4997, 0.3368, 0.612], ["C", 0.6643, 0.6668, 0.6127], ["C", 0.8312, 0.0001, 0.6124], ["C", 0.6661, 0.1684, 0.6117], ["C", 0.8328, 0.502, 0.6121], ["C", 0.9961, 0.833, 0.6117], ["C", 0.9996, 0.3349, 0.6122], ["Si", 0.1668, 0.6666, 0.569], ["Si", 0.3327, 0.9995, 0.5685], ["Si", 0.1659, 0.1672, 0.5685], ["Si", 0.3333, 0.5006, 0.5691], ["Si", 0.4997, 0.8335, 0.5691], ["Si", 0.5002, 0.3345, 0.5687], ["Si", 0.6661, 0.6666, 0.5691], ["Si", 0.8325, 0.9997, 0.569], ["Si", 0.6665, 0.1668, 0.5688], ["Si", 0.8334, 0.5004, 0.5687], ["Si", 0.9991, 0.8331, 0.5686], ["Si", 0.9999, 0.3336, 0.5689], ["C", 0.1667, 0.5, 0.5543], ["C", 0.3333, 0.8333, 0.5543], ["C", 0.1667, 1.0, 0.5543], ["C", 0.3333, 0.3333, 0.5543], ["C", 0.5, 0.6667, 0.5543], ["C", 0.5, 0.1667, 0.5543], ["C", 0.6667, 0.5, 0.5543], ["C", 0.8333, 0.8333, 0.5543], ["C", 0.6667, 1.0, 0.5543], ["C", 0.8333, 0.3333, 0.5543], ["C", 0.0, 0.6667, 0.5543], ["C", 0.0, 0.1667, 0.5543], ["Si", 0.1667, 0.5, 0.511], ["Si", 0.3333, 0.8333, 0.511], ["Si", 0.1667, 1.0, 0.511], ["Si", 0.3333, 0.3333, 0.511], ["Si", 0.5, 0.6667, 0.511], ["Si", 0.5, 0.1667, 0.511], ["Si", 0.6667, 0.5, 0.511], ["Si", 0.8333, 0.8333, 0.511], ["Si", 0.6667, 1.0, 0.511], ["Si", 0.8333, 0.3333, 0.511], ["Si", 0.0, 0.6667, 0.511], ["Si", 0.0, 0.1667, 0.511], ["C", 0.1667, 0.6667, 0.4966], ["C", 0.3333, 0.0, 0.4966], ["C", 0.1667, 0.1667, 0.4966], ["C", 0.3333, 0.5, 0.4966], ["C", 0.5, 0.8333, 0.4966], ["C", 0.5, 0.3333, 0.4966], ["C", 0.6667, 0.6667, 0.4966], ["C", 0.8333, 0.0, 0.4966], ["C", 0.6667, 0.1667, 0.4966], ["C", 0.8333, 0.5, 0.4966], ["C", 0.0, 0.8333, 0.4966], ["C", 0.0, 0.3333, 0.4966], ["Si", 0.1667, 0.6667, 0.4535], ["Si", 0.3333, 0.0, 0.4535], ["Si", 0.1667, 0.1667, 0.4535], ["Si", 0.3333, 0.5, 0.4535], ["Si", 0.5, 0.8333, 0.4535], ["Si", 0.5, 0.3333, 0.4535], ["Si", 0.6667, 0.6667, 0.4535], ["Si", 0.8333, 0.0, 0.4535], ["Si", 0.6667, 0.1667, 0.4535], ["Si", 0.8333, 0.5, 0.4535], ["Si", 0.0, 0.8333, 0.4535], ["Si", 0.0, 0.3333, 0.4535], ["C", 1.0, 0.5, 0.4393], ["C", 0.1667, 0.8333, 0.4393], ["C", 0.0, 0.0, 0.4393], ["C", 0.1667, 0.3333, 0.4393], ["C", 0.3333, 0.6667, 0.4393], ["C", 0.3333, 0.1667, 0.4393], ["C", 0.5, 0.5, 0.4393], ["C", 0.6667, 0.8333, 0.4393], ["C", 0.5, 1.0, 0.4393], ["C", 0.6667, 0.3333, 0.4393], ["C", 0.8333, 0.6667, 0.4393], ["C", 0.8333, 0.1667, 0.4393], ["Si", 1.0, 0.5, 0.396], ["Si", 0.1667, 0.8333, 0.396], ["Si", 0.0, 0.0, 0.396], ["Si", 0.1667, 0.3333, 0.396], ["Si", 0.3333, 0.6667, 0.396], ["Si", 0.3333, 0.1667, 0.396], ["Si", 0.5, 0.5, 0.396], ["Si", 0.6667, 0.8333, 0.396], ["Si", 0.5, 1.0, 0.396], ["Si", 0.6667, 0.3333, 0.396], ["Si", 0.8333, 0.6667, 0.396], ["Si", 0.8333, 0.1667, 0.396], ["C", 0.1667, 0.6667, 0.3816], ["C", 0.3333, 0.0, 0.3816], ["C", 0.1667, 0.1667, 0.3816], ["C", 0.3333, 0.5, 0.3816], ["C", 0.5, 0.8333, 0.3816], ["C", 0.5, 0.3333, 0.3816], ["C", 0.6667, 0.6667, 0.3816], ["C", 0.8333, 0.0, 0.3816], ["C", 0.6667, 0.1667, 0.3816], ["C", 0.8333, 0.5, 0.3816], ["C", 0.0, 0.8333, 0.3816], ["C", 0.0, 0.3333, 0.3816], ["H", 0.1667, 0.6667, 0.3571], ["H", 0.3333, 0.0, 0.3571], ["H", 0.1667, 0.1667, 0.3571], ["H", 0.3333, 0.5, 0.3571], ["H", 0.5, 0.8333, 0.3571], ["H", 0.5, 0.3333, 0.3571], ["H", 0.6667, 0.6667, 0.3571], ["H", 0.8333, 0.0, 0.3571], ["H", 0.6667, 0.1667, 0.3571], ["H", 0.8333, 0.5, 0.3571], ["H", 0.0, 0.8333, 0.3571], ["H", 0.0, 0.3333, 0.3571], ["Si", 0.0057, 0.5078, 0.9991], ["Si", 0.1697, 0.841, 0.9991], ["Si", 0.0013, 0.0061, 0.9998], ["Si", 0.1705, 0.3387, 0.9984], ["Si", 0.3374, 0.671, 0.9992], ["Si", 0.3339, 0.1695, 0.002], ["Si", 0.5046, 0.5037, 0.0002], ["Si", 0.665, 0.8352, 0.9991], ["Si", 0.5027, 0.0053, 0.9993], ["Si", 0.6699, 0.3346, 0.0007], ["Si", 0.8357, 0.6746, 0.0012], ["Si", 0.8352, 0.1711, 0.9983], ["C", 0.1693, 0.6725, 0.0135], ["C", 0.3353, 0.0032, 0.0147], ["C", 0.1667, 0.1717, 0.0143], ["C", 0.3361, 0.5021, 0.0138], ["C", 0.5018, 0.8377, 0.0144], ["C", 0.5034, 0.3365, 0.0145], ["C", 0.6683, 0.6708, 0.0145], ["C", 0.8333, 0.0033, 0.0132], ["C", 0.6704, 0.1698, 0.0145], ["C", 0.8369, 0.5055, 0.0135], ["C", 0.0025, 0.8395, 0.0143], ["C", 0.0031, 0.3385, 0.0127], ["Si", 0.1671, 0.6678, 0.057], ["Si", 0.3336, 0.9999, 0.0576], ["Si", 0.1663, 0.1677, 0.0575], ["Si", 0.3336, 0.5, 0.0571], ["Si", 0.5003, 0.8342, 0.0572], ["Si", 0.5008, 0.3339, 0.0577], ["Si", 0.6666, 0.6676, 0.0576], ["Si", 0.8329, 0.0006, 0.057], ["Si", 0.6674, 0.1667, 0.0574], ["Si", 0.8343, 0.501, 0.0573], ["Si", 0.0006, 0.8346, 0.0575], ["Si", 0.0007, 0.3343, 0.0568], ["C", 0.1667, 0.5, 0.0718], ["C", 0.3333, 0.8333, 0.0718], ["C", 0.1667, 1.0, 0.0718], ["C", 0.3333, 0.3333, 0.0718], ["C", 0.5, 0.6667, 0.0718], ["C", 0.5, 0.1667, 0.0718], ["C", 0.6667, 0.5, 0.0718], ["C", 0.8333, 0.8333, 0.0718], ["C", 0.6667, 1.0, 0.0718], ["C", 0.8333, 0.3333, 0.0718], ["C", 0.0, 0.6667, 0.0718], ["C", 0.0, 0.1667, 0.0718], ["Si", 0.1667, 0.5, 0.115], ["Si", 0.3333, 0.8333, 0.115], ["Si", 0.1667, 1.0, 0.115], ["Si", 0.3333, 0.3333, 0.115], ["Si", 0.5, 0.6667, 0.115], ["Si", 0.5, 0.1667, 0.115], ["Si", 0.6667, 0.5, 0.115], ["Si", 0.8333, 0.8333, 0.115], ["Si", 0.6667, 1.0, 0.115], ["Si", 0.8333, 0.3333, 0.115], ["Si", 0.0, 0.6667, 0.115], ["Si", 0.0, 0.1667, 0.115], ["C", 0.1667, 0.6667, 0.1295], ["C", 0.3333, 0.0, 0.1295], ["C", 0.1667, 0.1667, 0.1295], ["C", 0.3333, 0.5, 0.1295], ["C", 0.5, 0.8333, 0.1295], ["C", 0.5, 0.3333, 0.1295], ["C", 0.6667, 0.6667, 0.1295], ["C", 0.8333, 0.0, 0.1295], ["C", 0.6667, 0.1667, 0.1295], ["C", 0.8333, 0.5, 0.1295], ["C", 0.0, 0.8333, 0.1295], ["C", 0.0, 0.3333, 0.1295], ["Si", 0.1667, 0.6667, 0.1726], ["Si", 0.3333, 0.0, 0.1726], ["Si", 0.1667, 0.1667, 0.1726], ["Si", 0.3333, 0.5, 0.1726], ["Si", 0.5, 0.8333, 0.1726], ["Si", 0.5, 0.3333, 0.1726], ["Si", 0.6667, 0.6667, 0.1726], ["Si", 0.8333, 0.0, 0.1726], ["Si", 0.6667, 0.1667, 0.1726], ["Si", 0.8333, 0.5, 0.1726], ["Si", 0.0, 0.8333, 0.1726], ["Si", 0.0, 0.3333, 0.1726], ["C", 1.0, 0.5, 0.1868], ["C", 0.1667, 0.8333, 0.1868], ["C", 0.0, 0.0, 0.1868], ["C", 0.1667, 0.3333, 0.1868], ["C", 0.3333, 0.6667, 0.1868], ["C", 0.3333, 0.1667, 0.1868], ["C", 0.5, 0.5, 0.1868], ["C", 0.6667, 0.8333, 0.1868], ["C", 0.5, 1.0, 0.1868], ["C", 0.6667, 0.3333, 0.1868], ["C", 0.8333, 0.6667, 0.1868], ["C", 0.8333, 0.1667, 0.1868], ["Si", 1.0, 0.5, 0.2301], ["Si", 0.1667, 0.8333, 0.2301], ["Si", 0.0, 0.0, 0.2301], ["Si", 0.1667, 0.3333, 0.2301], ["Si", 0.3333, 0.6667, 0.2301], ["Si", 0.3333, 0.1667, 0.2301], ["Si", 0.5, 0.5, 0.2301], ["Si", 0.6667, 0.8333, 0.2301], ["Si", 0.5, 1.0, 0.2301], ["Si", 0.6667, 0.3333, 0.2301], ["Si", 0.8333, 0.6667, 0.2301], ["Si", 0.8333, 0.1667, 0.2301], ["C", 0.1667, 0.6667, 0.2445], ["C", 0.3333, 0.0, 0.2445], ["C", 0.1667, 0.1667, 0.2445], ["C", 0.3333, 0.5, 0.2445], ["C", 0.5, 0.8333, 0.2445], ["C", 0.5, 0.3333, 0.2445], ["C", 0.6667, 0.6667, 0.2445], ["C", 0.8333, 0.0, 0.2445], ["C", 0.6667, 0.1667, 0.2445], ["C", 0.8333, 0.5, 0.2445], ["C", 0.0, 0.8333, 0.2445], ["C", 0.0, 0.3333, 0.2445], ["H", 0.1667, 0.6667, 0.2689], ["H", 0.3333, 0.0, 0.2689], ["H", 0.1667, 0.1667, 0.2689], ["H", 0.3333, 0.5, 0.2689], ["H", 0.5, 0.8333, 0.2689], ["H", 0.5, 0.3333, 0.2689], ["H", 0.6667, 0.6667, 0.2689], ["H", 0.8333, 0.0, 0.2689], ["H", 0.6667, 0.1667, 0.2689], ["H", 0.8333, 0.5, 0.2689], ["H", 0.0, 0.8333, 0.2689], ["H", 0.0, 0.3333, 0.2689], ["O", 0.9541, 0.0525, 0.8463], ["Sc", 0.2795, 0.8441, 0.8785], ["O", 0.842, 0.1743, 0.6637], ["O", 0.8076, 0.2189, 0.8381], ["Sc", 0.6999, 0.8513, 0.7527], ["O", 0.6244, 0.8014, 0.8425], ["O", 0.6851, 0.3356, 0.9631], ["O", 0.3284, 0.8248, 0.7202], ["O", 0.1692, 0.0018, 0.7159], ["O", 0.6055, 0.7995, 0.9033], ["O", 0.0852, 0.367, 0.8987], ["Sc", 0.913, 0.7315, 0.7589], ["O", 0.1245, 0.2719, 0.7954], ["N", 0.4555, 0.4911, 0.8976], ["Sc", 0.2621, 0.3543, 0.8731], ["Sc", 0.9921, 0.8428, 0.6938], ["O", 0.8261, 0.6638, 0.6652], ["O", 0.3643, 0.8143, 0.8406], ["O", 0.4916, 0.5122, 0.6659], ["Sc", 0.6635, 0.6711, 0.6945], ["O", 0.505, 0.6904, 0.7189], ["O", 0.2933, 0.6854, 0.9003], ["O", 0.4574, 0.9781, 0.9029], ["Sc", 0.182, 0.5284, 0.9339], ["O", 0.5151, 0.1644, 0.732], ["O", 0.333, 0.1707, 0.6613], ["Sc", 0.1711, 0.6841, 0.6908], ["Sc", 0.9017, 0.3253, 0.8764], ["O", 0.4847, 0.2495, 0.9146], ["O", 0.3152, 0.1611, 0.7709], ["Sc", 0.193, 0.2488, 0.7535], ["O", 0.1654, 0.8589, 0.9617], ["Sc", 0.9129, 0.1565, 0.8094], ["Sc", 0.8001, 0.3878, 0.8117], ["O", 0.298, 0.4707, 0.7512], ["Sc", 0.9984, 0.8556, 0.9344], ["O", 0.2927, 0.202, 0.8496], ["O", 0.3231, 0.5167, 0.8431], ["Sc", 0.2937, 0.4784, 0.7979], ["Sc", 0.6225, 0.6309, 0.8123], ["N", 0.3364, 0.6656, 0.9609], ["Sc", 0.9806, 0.3091, 0.693], ["O", 0.8398, 0.1758, 0.9604], ["Sc", 0.3663, 0.3322, 0.9345], ["O", 0.6978, 0.5163, 0.8421], ["O", 0.7269, 0.0156, 0.7863], ["Sc", 0.5277, 0.8804, 0.6928], ["N", 0.4978, 0.0139, 0.6655], ["O", 0.502, 0.7192, 0.7849], ["O", 0.8956, 0.5568, 0.7818], ["Sc", 0.3492, 0.0395, 0.9342], ["O", 0.1493, 0.5149, 0.7155], ["O", 0.01, 0.0005, 0.6634], ["O", 0.6639, 0.4953, 0.7203], ["Sc", 0.1926, 0.7757, 0.8067], ["Sc", 0.815, 0.4857, 0.6949], ["Sc", 0.9001, 0.6521, 0.8609], ["O", 0.5152, 0.5019, 0.9623], ["O", 0.0093, 0.517, 0.9601], ["Sc", 0.4956, 0.1769, 0.6861], ["N", 0.506, 0.0158, 0.9604], ["O", 0.78, 0.7619, 0.786], ["O", 0.3848, 0.8957, 0.7814], ["Sc", 0.4787, 0.8341, 0.9354], ["O", 0.7714, 0.358, 0.9044], ["O", 0.6552, 0.991, 0.7285], ["Sc", 0.8304, 0.505, 0.9392], ["O", 0.6074, 0.2613, 0.7902], ["Sc", 0.672, 0.1688, 0.9314], ["O", 0.1841, 0.6025, 0.7837], ["Sc", 0.3316, 0.4905, 0.7012], ["O", 0.0007, 0.0114, 0.9618], ["O", 0.3323, 0.6707, 0.6656], ["O", 0.1718, 0.3397, 0.9596], ["Sc", 0.3512, 0.6969, 0.7518], ["Sc", 0.418, 0.2459, 0.8102], ["Sc", 0.7791, 0.9549, 0.8756], ["O", 0.808, 0.1246, 0.9017], ["O", 0.3505, 0.3121, 0.7162], ["Sc", 0.4482, 0.6802, 0.8712], ["O", 0.1431, 0.8218, 0.6632], ["Sc", 0.6409, 0.6644, 0.9303], ["O", 0.6534, 0.8213, 0.9616], ["Sc", 0.9952, 0.1602, 0.9285], ["O", 0.6673, 0.3406, 0.6635], ["O", 0.1703, 0.9226, 0.9044], ["Sc", 0.5139, 0.3512, 0.7494], ["Sc", 0.1763, 0.1604, 0.6893], ["O", 0.1699, 0.3385, 0.6653], ["O", 0.8865, 0.305, 0.7801], ["O", 0.9488, 0.5065, 0.8506], ["Sc", 0.6953, 0.1657, 0.7535], ["O", 0.657, 0.8272, 0.6647], ["N", 0.4731, 0.4383, 0.7934], ["Sc", 0.297, 0.9815, 0.7483], ["O", 0.3279, 0.1723, 0.9649], ["O", 0.1867, 0.194, 0.9067], ["Sc", 0.0011, 0.4855, 0.7544], ["O", 0.9311, 0.9525, 0.9029], ["Sc", 0.1108, 0.028, 0.8697], ["Sc", 0.5359, 0.8893, 0.81], ["O", 0.9911, 0.4968, 0.6649], ["O", 0.8371, 0.6824, 0.9628], ["O", 0.1166, 0.8521, 0.7747], ["N", 0.7931, 0.623, 0.9045], ["O", 0.9914, 0.658, 0.7185], ["N", 0.8276, 0.8094, 0.7236], ["Sc", 0.6078, 0.423, 0.886], ["O", 0.8415, 0.3407, 0.7219], ["O", 0.053, 0.2048, 0.7197], ["O", 0.1006, 0.8298, 0.8478]]}, "structure_after_r2scan": {"lattice_angstrom": [[9.228, 5.328, 0.0], [-9.228, 5.328, 0.0], [0.0, 0.0, 43.771]], "sites_fractional": [["Si", 0.9972, 0.4963, 0.6264], ["Si", 0.1622, 0.8305, 0.6259], ["Si", 0.9974, 0.9966, 0.6257], ["Si", 0.1662, 0.3331, 0.6264], ["Si", 0.3332, 0.6662, 0.6272], ["Si", 0.3319, 0.1639, 0.6239], ["Si", 0.4959, 0.4983, 0.6279], ["Si", 0.6639, 0.8309, 0.6271], ["Si", 0.498, 0.0, 0.6272], ["Si", 0.6653, 0.331, 0.6255], ["Si", 0.83, 0.6635, 0.6263], ["Si", 0.8312, 0.1641, 0.6265], ["C", 0.165, 0.664, 0.6126], ["C", 0.3298, 0.9963, 0.6114], ["C", 0.1643, 0.1657, 0.6118], ["C", 0.3318, 0.4992, 0.6126], ["C", 0.4985, 0.8322, 0.6125], ["C", 0.4992, 0.3337, 0.6119], ["C", 0.6639, 0.6638, 0.6127], ["C", 0.8309, 0.997, 0.6124], ["C", 0.6658, 0.1656, 0.6117], ["C", 0.8323, 0.4987, 0.6122], ["C", 0.9959, 0.8299, 0.6116], ["C", 0.9994, 0.3319, 0.6122], ["Si", 0.1666, 0.6661, 0.569], ["Si", 0.3328, 0.9988, 0.5685], ["Si", 0.1659, 0.1666, 0.5685], ["Si", 0.3332, 0.5, 0.569], ["Si", 0.4997, 0.8332, 0.5691], ["Si", 0.5002, 0.3339, 0.5687], ["Si", 0.666, 0.666, 0.5691], ["Si", 0.8325, 0.9992, 0.569], ["Si", 0.6664, 0.1662, 0.5688], ["Si", 0.8333, 0.4998, 0.5687], ["Si", 0.999, 0.8325, 0.5685], ["Si", 0.0001, 0.3333, 0.5688], ["C", 0.1667, 0.5, 0.5543], ["C", 0.3333, 0.8333, 0.5543], ["C", 0.1667, 1.0, 0.5543], ["C", 0.3333, 0.3333, 0.5543], ["C", 0.5, 0.6667, 0.5543], ["C", 0.5, 0.1667, 0.5543], ["C", 0.6667, 0.5, 0.5543], ["C", 0.8333, 0.8333, 0.5543], ["C", 0.6667, 1.0, 0.5543], ["C", 0.8333, 0.3333, 0.5543], ["C", 0.0, 0.6667, 0.5543], ["C", 0.0, 0.1667, 0.5543], ["Si", 0.1667, 0.5, 0.511], ["Si", 0.3333, 0.8333, 0.511], ["Si", 0.1667, 1.0, 0.511], ["Si", 0.3333, 0.3333, 0.511], ["Si", 0.5, 0.6667, 0.511], ["Si", 0.5, 0.1667, 0.511], ["Si", 0.6667, 0.5, 0.511], ["Si", 0.8333, 0.8333, 0.511], ["Si", 0.6667, 1.0, 0.511], ["Si", 0.8333, 0.3333, 0.511], ["Si", 0.0, 0.6667, 0.511], ["Si", 0.0, 0.1667, 0.511], ["C", 0.1667, 0.6667, 0.4966], ["C", 0.3333, 0.0, 0.4966], ["C", 0.1667, 0.1667, 0.4966], ["C", 0.3333, 0.5, 0.4966], ["C", 0.5, 0.8333, 0.4966], ["C", 0.5, 0.3333, 0.4966], ["C", 0.6667, 0.6667, 0.4966], ["C", 0.8333, 0.0, 0.4966], ["C", 0.6667, 0.1667, 0.4966], ["C", 0.8333, 0.5, 0.4966], ["C", 0.0, 0.8333, 0.4966], ["C", 0.0, 0.3333, 0.4966], ["Si", 0.1667, 0.6667, 0.4535], ["Si", 0.3333, 0.0, 0.4535], ["Si", 0.1667, 0.1667, 0.4535], ["Si", 0.3333, 0.5, 0.4535], ["Si", 0.5, 0.8333, 0.4535], ["Si", 0.5, 0.3333, 0.4535], ["Si", 0.6667, 0.6667, 0.4535], ["Si", 0.8333, 0.0, 0.4535], ["Si", 0.6667, 0.1667, 0.4535], ["Si", 0.8333, 0.5, 0.4535], ["Si", 0.0, 0.8333, 0.4535], ["Si", 0.0, 0.3333, 0.4535], ["C", 1.0, 0.5, 0.4393], ["C", 0.1667, 0.8333, 0.4393], ["C", 0.0, 0.0, 0.4393], ["C", 0.1667, 0.3333, 0.4393], ["C", 0.3333, 0.6667, 0.4393], ["C", 0.3333, 0.1667, 0.4393], ["C", 0.5, 0.5, 0.4393], ["C", 0.6667, 0.8333, 0.4393], ["C", 0.5, 1.0, 0.4393], ["C", 0.6667, 0.3333, 0.4393], ["C", 0.8333, 0.6667, 0.4393], ["C", 0.8333, 0.1667, 0.4393], ["Si", 1.0, 0.5, 0.396], ["Si", 0.1667, 0.8333, 0.396], ["Si", 0.0, 0.0, 0.396], ["Si", 0.1667, 0.3333, 0.396], ["Si", 0.3333, 0.6667, 0.396], ["Si", 0.3333, 0.1667, 0.396], ["Si", 0.5, 0.5, 0.396], ["Si", 0.6667, 0.8333, 0.396], ["Si", 0.5, 1.0, 0.396], ["Si", 0.6667, 0.3333, 0.396], ["Si", 0.8333, 0.6667, 0.396], ["Si", 0.8333, 0.1667, 0.396], ["C", 0.1667, 0.6667, 0.3816], ["C", 0.3333, 0.0, 0.3816], ["C", 0.1667, 0.1667, 0.3816], ["C", 0.3333, 0.5, 0.3816], ["C", 0.5, 0.8333, 0.3816], ["C", 0.5, 0.3333, 0.3816], ["C", 0.6667, 0.6667, 0.3816], ["C", 0.8333, 0.0, 0.3816], ["C", 0.6667, 0.1667, 0.3816], ["C", 0.8333, 0.5, 0.3816], ["C", 0.0, 0.8333, 0.3816], ["C", 0.0, 0.3333, 0.3816], ["H", 0.1667, 0.6667, 0.3571], ["H", 0.3333, 0.0, 0.3571], ["H", 0.1667, 0.1667, 0.3571], ["H", 0.3333, 0.5, 0.3571], ["H", 0.5, 0.8333, 0.3571], ["H", 0.5, 0.3333, 0.3571], ["H", 0.6667, 0.6667, 0.3571], ["H", 0.8333, 0.0, 0.3571], ["H", 0.6667, 0.1667, 0.3571], ["H", 0.8333, 0.5, 0.3571], ["H", 0.0, 0.8333, 0.3571], ["H", 0.0, 0.3333, 0.3571], ["Si", 0.005, 0.5042, 0.9991], ["Si", 0.1687, 0.8377, 0.9994], ["Si", 0.0005, 0.0027, 0.9999], ["Si", 0.1698, 0.3347, 0.9986], ["Si", 0.3358, 0.667, 0.9992], ["Si", 0.3331, 0.1657, 0.002], ["Si", 0.5031, 0.4998, 0.0001], ["Si", 0.6643, 0.8318, 0.999], ["Si", 0.5018, 0.0017, 0.9991], ["Si", 0.6685, 0.3312, 0.0007], ["Si", 0.8344, 0.6705, 0.0011], ["Si", 0.8349, 0.168, 0.9985], ["C", 0.1684, 0.6696, 0.0135], ["C", 0.3347, 0.0004, 0.0148], ["C", 0.1664, 0.1684, 0.0143], ["C", 0.3354, 0.499, 0.0138], ["C", 0.5011, 0.8345, 0.0142], ["C", 0.5024, 0.3333, 0.0145], ["C", 0.6673, 0.6674, 0.0144], ["C", 0.8328, 0.0004, 0.0132], ["C", 0.6697, 0.167, 0.0143], ["C", 0.8361, 0.5023, 0.0135], ["C", 0.0012, 0.8361, 0.0142], ["C", 0.0028, 0.3356, 0.0127], ["Si", 0.167, 0.6673, 0.057], ["Si", 0.3336, 0.9994, 0.0576], ["Si", 0.1662, 0.1671, 0.0575], ["Si", 0.3335, 0.4995, 0.0571], ["Si", 0.5002, 0.8336, 0.0571], ["Si", 0.5005, 0.3333, 0.0576], ["Si", 0.6664, 0.6669, 0.0575], ["Si", 0.8326, 0.9999, 0.0569], ["Si", 0.6671, 0.1661, 0.0573], ["Si", 0.8341, 0.5004, 0.0573], ["Si", 0.0003, 0.834, 0.0575], ["Si", 0.0006, 0.3338, 0.0568], ["C", 0.1667, 0.5, 0.0718], ["C", 0.3333, 0.8333, 0.0718], ["C", 0.1667, 1.0, 0.0718], ["C", 0.3333, 0.3333, 0.0718], ["C", 0.5, 0.6667, 0.0718], ["C", 0.5, 0.1667, 0.0718], ["C", 0.6667, 0.5, 0.0718], ["C", 0.8333, 0.8333, 0.0718], ["C", 0.6667, 1.0, 0.0718], ["C", 0.8333, 0.3333, 0.0718], ["C", 0.0, 0.6667, 0.0718], ["C", 0.0, 0.1667, 0.0718], ["Si", 0.1667, 0.5, 0.115], ["Si", 0.3333, 0.8333, 0.115], ["Si", 0.1667, 1.0, 0.115], ["Si", 0.3333, 0.3333, 0.115], ["Si", 0.5, 0.6667, 0.115], ["Si", 0.5, 0.1667, 0.115], ["Si", 0.6667, 0.5, 0.115], ["Si", 0.8333, 0.8333, 0.115], ["Si", 0.6667, 1.0, 0.115], ["Si", 0.8333, 0.3333, 0.115], ["Si", 0.0, 0.6667, 0.115], ["Si", 0.0, 0.1667, 0.115], ["C", 0.1667, 0.6667, 0.1295], ["C", 0.3333, 0.0, 0.1295], ["C", 0.1667, 0.1667, 0.1295], ["C", 0.3333, 0.5, 0.1295], ["C", 0.5, 0.8333, 0.1295], ["C", 0.5, 0.3333, 0.1295], ["C", 0.6667, 0.6667, 0.1295], ["C", 0.8333, 0.0, 0.1295], ["C", 0.6667, 0.1667, 0.1295], ["C", 0.8333, 0.5, 0.1295], ["C", 0.0, 0.8333, 0.1295], ["C", 0.0, 0.3333, 0.1295], ["Si", 0.1667, 0.6667, 0.1726], ["Si", 0.3333, 0.0, 0.1726], ["Si", 0.1667, 0.1667, 0.1726], ["Si", 0.3333, 0.5, 0.1726], ["Si", 0.5, 0.8333, 0.1726], ["Si", 0.5, 0.3333, 0.1726], ["Si", 0.6667, 0.6667, 0.1726], ["Si", 0.8333, 0.0, 0.1726], ["Si", 0.6667, 0.1667, 0.1726], ["Si", 0.8333, 0.5, 0.1726], ["Si", 0.0, 0.8333, 0.1726], ["Si", 0.0, 0.3333, 0.1726], ["C", 1.0, 0.5, 0.1868], ["C", 0.1667, 0.8333, 0.1868], ["C", 0.0, 0.0, 0.1868], ["C", 0.1667, 0.3333, 0.1868], ["C", 0.3333, 0.6667, 0.1868], ["C", 0.3333, 0.1667, 0.1868], ["C", 0.5, 0.5, 0.1868], ["C", 0.6667, 0.8333, 0.1868], ["C", 0.5, 1.0, 0.1868], ["C", 0.6667, 0.3333, 0.1868], ["C", 0.8333, 0.6667, 0.1868], ["C", 0.8333, 0.1667, 0.1868], ["Si", 1.0, 0.5, 0.2301], ["Si", 0.1667, 0.8333, 0.2301], ["Si", 0.0, 0.0, 0.2301], ["Si", 0.1667, 0.3333, 0.2301], ["Si", 0.3333, 0.6667, 0.2301], ["Si", 0.3333, 0.1667, 0.2301], ["Si", 0.5, 0.5, 0.2301], ["Si", 0.6667, 0.8333, 0.2301], ["Si", 0.5, 1.0, 0.2301], ["Si", 0.6667, 0.3333, 0.2301], ["Si", 0.8333, 0.6667, 0.2301], ["Si", 0.8333, 0.1667, 0.2301], ["C", 0.1667, 0.6667, 0.2445], ["C", 0.3333, 0.0, 0.2445], ["C", 0.1667, 0.1667, 0.2445], ["C", 0.3333, 0.5, 0.2445], ["C", 0.5, 0.8333, 0.2445], ["C", 0.5, 0.3333, 0.2445], ["C", 0.6667, 0.6667, 0.2445], ["C", 0.8333, 0.0, 0.2445], ["C", 0.6667, 0.1667, 0.2445], ["C", 0.8333, 0.5, 0.2445], ["C", 0.0, 0.8333, 0.2445], ["C", 0.0, 0.3333, 0.2445], ["H", 0.1667, 0.6667, 0.2689], ["H", 0.3333, 0.0, 0.2689], ["H", 0.1667, 0.1667, 0.2689], ["H", 0.3333, 0.5, 0.2689], ["H", 0.5, 0.8333, 0.2689], ["H", 0.5, 0.3333, 0.2689], ["H", 0.6667, 0.6667, 0.2689], ["H", 0.8333, 0.0, 0.2689], ["H", 0.6667, 0.1667, 0.2689], ["H", 0.8333, 0.5, 0.2689], ["H", 0.0, 0.8333, 0.2689], ["H", 0.0, 0.3333, 0.2689], ["O", 0.9494, 0.0374, 0.8468], ["Sc", 0.2748, 0.8288, 0.8787], ["O", 0.8408, 0.169, 0.6633], ["O", 0.8083, 0.2061, 0.8382], ["Sc", 0.6927, 0.8325, 0.7527], ["O", 0.6196, 0.7836, 0.8426], ["O", 0.6826, 0.3302, 0.963], ["O", 0.3269, 0.8138, 0.7203], ["O", 0.1671, 0.9951, 0.7162], ["O", 0.6001, 0.7868, 0.9032], ["O", 0.0831, 0.3529, 0.8987], ["Sc", 0.9078, 0.7135, 0.7583], ["O", 0.1196, 0.2526, 0.7946], ["N", 0.4515, 0.479, 0.8974], ["Sc", 0.258, 0.3377, 0.8731], ["Sc", 0.9907, 0.8347, 0.6937], ["O", 0.8255, 0.6575, 0.665], ["O", 0.3596, 0.7979, 0.8406], ["O", 0.4891, 0.5041, 0.6656], ["Sc", 0.6613, 0.661, 0.6936], ["O", 0.5026, 0.6777, 0.7189], ["O", 0.2866, 0.669, 0.9001], ["O", 0.4506, 0.9638, 0.9027], ["Sc", 0.1788, 0.5164, 0.9345], ["O", 0.5143, 0.1534, 0.7325], ["O", 0.3347, 0.1657, 0.6612], ["Sc", 0.1697, 0.676, 0.6904], ["Sc", 0.9008, 0.3139, 0.8765], ["O", 0.4829, 0.2388, 0.9145], ["O", 0.3138, 0.1466, 0.7707], ["Sc", 0.1862, 0.2268, 0.7528], ["O", 0.1644, 0.8537, 0.9619], ["Sc", 0.9078, 0.138, 0.8094], ["Sc", 0.7966, 0.3709, 0.8119], ["O", 0.2953, 0.451, 0.7508], ["Sc", 0.9972, 0.8478, 0.935], ["O", 0.2885, 0.185, 0.8497], ["O", 0.3199, 0.4988, 0.8426], ["Sc", 0.2888, 0.4594, 0.7974], ["Sc", 0.6174, 0.6147, 0.8125], ["N", 0.3328, 0.6586, 0.9608], ["Sc", 0.9799, 0.3015, 0.6924], ["O", 0.8394, 0.1715, 0.9605], ["Sc", 0.3639, 0.3222, 0.9347], ["O", 0.6944, 0.5014, 0.8423], ["O", 0.7216, 0.9974, 0.7868], ["Sc", 0.5246, 0.871, 0.6925], ["N", 0.4974, 0.0088, 0.6658], ["O", 0.4957, 0.7, 0.7846], ["O", 0.8892, 0.5365, 0.7807], ["Sc", 0.3458, 0.0298, 0.9339], ["O", 0.1524, 0.5089, 0.7159], ["O", 0.0076, 0.9929, 0.6633], ["O", 0.6607, 0.4837, 0.7198], ["Sc", 0.1888, 0.7581, 0.8066], ["Sc", 0.8141, 0.4769, 0.6947], ["Sc", 0.8963, 0.6378, 0.8607], ["O", 0.5117, 0.4945, 0.9623], ["O", 0.0085, 0.5105, 0.9602], ["Sc", 0.495, 0.1717, 0.6867], ["N", 0.5047, 0.0083, 0.9601], ["O", 0.774, 0.7418, 0.7856], ["O", 0.3797, 0.8778, 0.7813], ["Sc", 0.4765, 0.825, 0.9355], ["O", 0.7717, 0.3501, 0.9044], ["O", 0.6503, 0.976, 0.729], ["Sc", 0.8296, 0.497, 0.9392], ["O", 0.6019, 0.2382, 0.7923], ["Sc", 0.673, 0.1626, 0.932], ["O", 0.1796, 0.584, 0.7836], ["Sc", 0.3302, 0.4778, 0.701], ["O", 0.9996, 0.0054, 0.9619], ["O", 0.3321, 0.6662, 0.6654], ["O", 0.1716, 0.3334, 0.9597], ["Sc", 0.3451, 0.6797, 0.7514], ["Sc", 0.4145, 0.2288, 0.8102], ["Sc", 0.7739, 0.9413, 0.8763], ["O", 0.8036, 0.1128, 0.9018], ["O", 0.3498, 0.2988, 0.7157], ["Sc", 0.4417, 0.6626, 0.8713], ["O", 0.1427, 0.8159, 0.6632], ["Sc", 0.6393, 0.6559, 0.9306], ["O", 0.6517, 0.8156, 0.9615], ["Sc", 0.9914, 0.1488, 0.9284], ["O", 0.6649, 0.334, 0.6634], ["O", 0.1651, 0.908, 0.9043], ["Sc", 0.5086, 0.3406, 0.7491], ["Sc", 0.1745, 0.1512, 0.6884], ["O", 0.1694, 0.3323, 0.6651], ["O", 0.8824, 0.2868, 0.78], ["O", 0.947, 0.4934, 0.8501], ["Sc", 0.6903, 0.1499, 0.7539], ["O", 0.6553, 0.8201, 0.6647], ["N", 0.4714, 0.4216, 0.793], ["Sc", 0.2939, 0.9664, 0.7483], ["O", 0.3273, 0.1643, 0.9648], ["O", 0.1838, 0.1797, 0.907], ["Sc", 0.9974, 0.4662, 0.7546], ["O", 0.9262, 0.9406, 0.9034], ["Sc", 0.1067, 0.013, 0.8696], ["Sc", 0.5302, 0.8695, 0.81], ["O", 0.9915, 0.4905, 0.6648], ["O", 0.835, 0.6749, 0.9626], ["O", 0.113, 0.8334, 0.7743], ["N", 0.7891, 0.6129, 0.9041], ["O", 0.9895, 0.6503, 0.7176], ["N", 0.8246, 0.7985, 0.7236], ["Sc", 0.606, 0.4123, 0.8863], ["O", 0.8403, 0.3304, 0.7217], ["O", 0.0518, 0.1966, 0.7188], ["O", 0.0967, 0.8156, 0.8476]]}, "definitions": "The barrier for holes is the channel's valence edge less the insulator's, and that for electrons is the insulator's conduction edge less the channel's. By our own rule, the glass's valence edge passes over one filled level for every 20 anions, which in oxides usually puts it 0.2 to 0.7 eV under the highest, and with nitrogen can put it further. Its conduction edge passes over up to as many empty levels that are spread over fewer than ten atoms.", "run_times": ["r²SCAN and HSE06 on the channel's crystal (8 atoms): 8 s on 16 vCPUs (Intel Xeon).", "melt, quench and vibrations of the glass with PET-MAD, 6 runs (107 atoms): 2,250 to 2,379 s each on 4 vCPUs (AMD EPYC).", "r²SCAN relaxation of the glass in the DFT code, 6 runs (107 atoms): 133 to 619 s each on 16 vCPUs (AMD EPYC, Intel Xeon).", "levels of the glass in the DFT code, once with HSE06 and twice with dielectric-dependent PBE0, 6 runs (107 atoms): 190 to 621 s each on 16 vCPUs (AMD EPYC, Intel Xeon).", "melt and quench of the insulator on the channel with PET-MAD, 10 runs (279 atoms): 700 to 2,378 s each on 16 vCPUs (AMD EPYC, Intel Xeon).", "r²SCAN relaxation of the stack in the DFT code, 10 runs (375 atoms): 166 to 859 s each on 16 vCPUs (AMD EPYC, Intel Xeon)."]}